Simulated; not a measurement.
{"formula": "Cs2Pb2PaS6", "space_group": "C2/m", "property": "electric field gradients and quadrupole couplings", "method": {"name": "r²SCAN+rVV10", "program": "dft", "known_error": "In our tests on 74 crystals, 83 quadrupole couplings of various elements lay typically 10% from the measured ones, and within 25% four times in five, though small ones can be far off."}, "notes": ["The gradients are for atoms at rest. Vzz is the tensor's principal value of largest size. A coupling is the size of eQVzz/h, for the isotope's tabulated quadrupole moment Q (Stone, IAEA, INDC(NDS)-0833, 2021). A site's number counts its element's sites in the structure's order.", "Spin–orbit coupling is left out, which can move the gradients at and beside Pb and Pa. In our tests it moved some heavy elements' by next to nothing, and Bi's in Bi₂Se₃ by over half.", "We haven't compared a gradient at Pb with measurement, so the known error doesn't cover it.", "The remaining notes are on the crystal's structure and ground state.", "Few compounds of Pa have been made, so a missing competing phase is likelier than usual."], "caution": "Some of these results are doubtful; see the notes after them.", "structure": {"cell": {"a": 7.159, "b": 12.209, "c": 8.545, "beta": 107.08}, "sites": [["Cs", "4g", 0, 0.1757, 0], ["Pb", "4h", 0, 0.333, 0.5], ["Pa", "2c", 0, 0, 0.5], ["S", "4i", 0.2393, 0, 0.3144], ["S", "8j", 0.2201, 0.1542, 0.6861]], "relaxed_in": "r²SCAN+rVV10", "starting_structure": "a calculated one from the Alexandria database"}, "values": {"sites": {"Cs": {"Vzz_1e21_V_per_m2": -12.0, "asymmetry": 0.29, "isotope": "133Cs", "quadrupole_coupling_size_MHz": 0.992, "highest_NQR_line_MHz": 0.211}, "Pb": {"Vzz_1e21_V_per_m2": 2.81, "asymmetry": 0.07}, "Pa": {"Vzz_1e21_V_per_m2": null}, "S1": {"Vzz_1e21_V_per_m2": -5.35, "asymmetry": 0.02, "Vzz_axis": "at 14° to its shortest bond (to Pa)", "isotope": "33S", "quadrupole_coupling_size_MHz": 8.98, "highest_NQR_line_MHz": 4.49}, "S2": {"Vzz_1e21_V_per_m2": -5.55, "asymmetry": 0.4, "Vzz_axis": "at 12° to its shortest bond (to Pa)", "isotope": "33S", "quadrupole_coupling_size_MHz": 9.32, "highest_NQR_line_MHz": 4.78}}}, "ground_state": {"method": "r²SCAN+rVV10", "program": "dft", "energy_above_hull_meV_per_atom": 78, "magnetic_order": "none"}, "notes_on_the_results": {"notes": ["In 10²¹ V/m², Vzz comes out as +4.85 (asymmetry 0.73) at Pa. That isn't given as a value, since the f shell may be partly filled, and this calculation can't be relied on for which of its orbitals are filled.", "By Löwdin's projections, S1's p orbital along the axis of Vzz holds 1.59 electrons, and the two across it 1.49 each on average; S2's p orbital along the axis of Vzz holds 1.57 electrons, and the two across it 1.50 each on average. These counts move charge from anions to cations, so they compare only between sites with like neighbours, and to about 0.03 electron. In our tests an imbalance of under 0.2 electron followed the gradient poorly.", "At Cs and Pb, a coarser mesh of k-points may change the gradient by up to a quarter, or by 0.04 × 10²¹ V/m² where it is small.", "The remaining notes are on the crystal's structure and ground state.", "The ground state's Fermi level lies about 0.3 eV below a gap of about 1.6 eV, with 1 hole between them for every 11 atoms."]}, "run_times": {"this_property": ["r²SCAN+rVV10 single point with electric field gradients, 2 runs (11 atoms): 25 s (240 k-points) and 53 s (567 k-points) on 16 vCPUs (Intel Xeon).", "r²SCAN+rVV10 single point (11 atoms, 240 k-points): 12 s on 16 vCPUs (AMD EPYC).", "Together these used 24 vCPU-minutes."]}}